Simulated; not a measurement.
{"formula": "Ba2NbWN5", "space_group": "Cmc2_1", "property": "lattice thermal conductivity", "of": {"temperature_K": 300}, "method": {"name": "the phonons' Boltzmann equation with three-phonon, four-phonon and isotope scattering, and wave-like tunnelling between branches, on forces from r²SCAN", "program": "The DFT code, phono3py 4.13 and FourPhonon 1.3, with our own scripts for the force constants", "known_error": "In our test of r²SCAN near 300 K on 44 crystals that are bonded in three dimensions, it lay typically 13% above single crystals' measured values and 50% above polycrystals', and one in ten was off by a factor of 2."}, "notes": ["The crystal is taken as perfectly ordered, and any mixing of its elements on one kind of site, as in a solid solution, would usually lower the conductivity, and greatly if their masses differ widely.", "The conductivity is a mean over directions, for the perfect lattice as it is at 0 K, whether or not that survives to this temperature.", "The force constants were fitted to the forces in 78 randomly displaced supercells, with Born charges found by perturbation theory with r²SCAN.", "The strongest bonds set the cubic forces' share, which says little of a loosely held atom.", "The carriers' medians are weighted by the heat that each mode carries, and that of the free path needn't be the product of the other two. These medians follow whichever modes still carry the heat, so more scattering can raise them.", "The carriers' speed along a direction is only its part that way, and the figures that name no direction are of the mean.", "Branches are counted from the lowest at each wavevector.", "The phonons' mesh has 390 wavevectors, and a listed mode's share of the heat is that of all its equivalent wavevectors together. The modes nearest Γ also stand for the longer waves that the mesh misses, so their shares, and those of the lowest frequencies, depend on the mesh.", "Tunnelling between branches is in the conductivity, and is left out of the shares of the heat and of the medians.", "An element's sites are numbered in the order in which the structure lists them.", "Wavevectors q are in the reciprocal axes of the conventional cell.", "The values leave out spin–orbit coupling.", "The remaining notes are on the crystal's structure and ground state.", "The gap in r²SCAN is typically 20 to 30% too narrow, by our tests."], "structure": {"cell": {"a": 3.374, "b": 15.657, "c": 11.48}, "sites": [["Ba", "4a", 0, 0.1148, 0], ["Ba", "4a", 0, 0.1362, 0.3577], ["Nb", "4a", 0, 0.2155, 0.6429], ["W", "4a", 0, 0.4423, 0.2332], ["N", "4a", 0, 0.0366, 0.6557], ["N", "4a", 0, 0.2919, 0.0411], ["N", "4a", 0, 0.328, 0.2787], ["N", "4a", 0, 0.329, 0.6733], ["N", "4a", 0, 0.498, 0.3684]], "relaxed_in": "r²SCAN", "starting_structure": "a calculated one from the Alexandria database"}, "values": {"conductivity_W_per_m_K": 3.5, "conductivity_by_axis_W_per_m_K": {"a": 6.6, "b": 1.7, "c": 2.3}, "isotopically_pure_conductivity_W_per_m_K": 3.5, "conductivity_in_100_nm_grains_W_per_m_K": 2.7, "conductivity_by_axis_within_one_100_nm_grain_W_per_m_K": {"a": 5.4, "b": 1.1, "c": 1.4}, "frequency_below_which_heat_is_carried_in_100_nm_grains_cm-1": {"50%": 73, "90%": 184}, "percent_of_heat_by_the_lowest_three_branches_in_100_nm_grains": 39, "lattice_thermal_diffusivity_mm2_per_s": 1.8, "isochoric_heat_capacity_MJ_per_m3_K": 1.91, "heat_carriers": {"median_free_path_nm": 20, "median_speed_km_per_s": 2.1, "median_lifetime_ps": 8.5, "percent_of_heat_capacity_that_carries_half_the_heat": 1.7}, "heat_carriers_along_the_best_direction": {"median_speed_km_per_s": 1.8, "median_lifetime_ps": 5.6, "percent_of_heat_capacity_that_carries_half_the_heat": 3.6}, "heat_carriers_along_the_worst_direction": {"median_speed_km_per_s": 1.9, "median_lifetime_ps": 22, "percent_of_heat_capacity_that_carries_half_the_heat": 0.18}, "frequency_below_which_heat_is_carried_cm-1": {"50%": 54, "90%": 149}, "percent_of_heat_by_frequency_cm-1": {"0 to 50": 47, "50 to 100": 26, "100 to 150": 17, "150 to 200": 3, "200 to 250": 0, "250 to 300": 1, "300 to 350": 1, "over 350": 5}, "percent_of_heat_by_branch": {"1": 20, "2": 15, "3": 16, "4": 4, "5": 5, "6": 2, "7 to 54": 38}, "modes_that_carry_the_most_heat": [{"branch": 3, "at": "q = (0, 1/3, 1/5)", "equivalent_wavevectors": 4, "frequency_cm-1": 41, "speed_km_per_s": 4.1, "lifetime_ps": 22, "percent_of_heat": 2.6}, {"branch": 3, "at": "q = (0, 0, 1/5)", "equivalent_wavevectors": 2, "frequency_cm-1": 24, "speed_km_per_s": 4.0, "lifetime_ps": 46, "percent_of_heat": 2.5}, {"branch": 3, "at": "q = (0, 1/3, 0)", "equivalent_wavevectors": 2, "frequency_cm-1": 28, "speed_km_per_s": 3.8, "lifetime_ps": 35, "percent_of_heat": 2.2}, {"branch": 2, "at": "q = (0, 0, 1/5)", "equivalent_wavevectors": 2, "frequency_cm-1": 16, "speed_km_per_s": 2.6, "lifetime_ps": 93, "percent_of_heat": 2.1}, {"branch": 1, "at": "q = (1/13, 1/3, 1/5)", "equivalent_wavevectors": 8, "frequency_cm-1": 23, "speed_km_per_s": 2.3, "lifetime_ps": 29, "percent_of_heat": 2.0}, {"branch": 1, "at": "q = (1/13, 0, 0)", "equivalent_wavevectors": 2, "frequency_cm-1": 18, "speed_km_per_s": 2.4, "lifetime_ps": 69, "percent_of_heat": 1.9}, {"branch": 3, "at": "q = (1/13, 0, 1/5)", "equivalent_wavevectors": 4, "frequency_cm-1": 46, "speed_km_per_s": 4.7, "lifetime_ps": 11, "percent_of_heat": 1.8}, {"branch": 1, "at": "q = (1/13, 0, 1/5)", "equivalent_wavevectors": 4, "frequency_cm-1": 25, "speed_km_per_s": 2.6, "lifetime_ps": 34, "percent_of_heat": 1.7}], "heat_capacity_weighted_anharmonic_linewidth_percent_of_frequency": 2.3, "cubic_forces_at_classical_thermal_displacements_percent_of_harmonic": 14, "four_phonon_percent_of_heat_carrying_phonons_scattering": 6, "tunnelling_percent_of_conductivity": 5}, "ground_state": {"method": "r²SCAN", "program": "dft", "energy_above_hull_meV_per_atom": 32, "magnetic_order": "none"}, "notes_on_the_results": {"notes": ["The conductivity would be 7% higher without four-phonon scattering, and 5% lower in the relaxation-time approximation.", "Our own correction for the longest sound waves, which phono3py's mesh samples poorly, gives 11% of the conductivity.", "The grains' walls are taken to scatter every phonon. The conductivity in grains includes 0.19 W/(m K) of tunnelling, which was calculated again with the walls' scattering added to the modes' widths. The values by axis within one grain include tunnelling.", "Tunnelling isn't calculated again for the mean values without four-phonon scattering and with one isotope of each element, but is held at 0.19 W/(m K).", "By the fitted force constants, the lowest optical mode at Γ is 49 cm⁻¹, moving the atoms mostly along a, with 48% of its kinetic energy on Ba (30% on Ba2 and 17% on Ba1), 22% on Nb and 22% on W; and the lowest mode of the waves that double the cell, at q = (0, 0, 1/2), is 31 cm⁻¹, moving the atoms mostly along a, with 46% of its kinetic energy on Ba (23% on Ba1 and 23% on Ba2), 28% on W, 16% on Nb and 10% on N. Under 40 cm⁻¹ the fit can be off by tens of cm⁻¹, and can hide a weak instability. A mode can be low because its atoms are heavy, so these shares needn't show which atom is held most loosely.", "A separate calculation of its harmonic spectrum, by frozen waves, found no imaginary mode at its own wavevectors."]}, "run_times": {"this_property": ["Drawing of randomly displaced supercells: 2 s on 4 vCPUs (AMD EPYC).", "r²SCAN single point, 68 runs: from 8 s (72 atoms, 4 k-points) to 26 s (90 atoms, 2×2×2 k-mesh) on 16 vCPUs, summing to 14 min.", "r²SCAN single point, 14 runs: from 17 s (72 atoms, 2 k-points) to 34 s (54 atoms, 4 k-points) on 4 vCPUs, summing to 5.6 min.", "r²SCAN DFPT permittivity and Born charges with their ground state (18 atoms, 81 k-points, further k-points of its own for the field's response): 42 s on 16 vCPUs (Intel Xeon).", "phono3py and FourPhonon, phonon Boltzmann transport with three-phonon scattering and randomly sampled four-phonon processes, after a fit of force constants to given forces (18 atoms, 390 three-phonon q-points): 4.4 min on 16 vCPUs (AMD EPYC).", "Together these used 5.5 vCPU-hours."]}}